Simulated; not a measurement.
{"formula": "RbZn2AsH2", "space_group": "Cmcm", "property": "effective masses", "method": {"name": "r²SCAN without spin–orbit coupling or phonons, as the bare bands' conductivity masses, averaged over each edge's carriers at 300 K", "program": "The DFT code and BoltzTraP2 26.3.1", "known_error": "In our tests against HSE06 with spin–orbit coupling, r²SCAN's mean masses were 8% off for the electrons of 12 semiconductors and 13% off for the holes of nine, which were mostly too light."}, "notes": ["A carrier's mass is the harmonic mean over directions.", "The distance to the next band is the least at one k-point, among the states within 0.1 eV of the edge.", "Values are capped at 50 mₑ. A heavier mass is only rough, and the interpolation's noise can make it far too light.", "Coordinates of k are in the reciprocal axes of the conventional cell.", "The remaining notes are on the crystal's structure and ground state.", "The gap in r²SCAN is typically 20 to 30% too narrow, by our tests."], "caution": "Some of these results are doubtful; see the notes after them.", "values": {"electron_mass_mₑ": 0.51, "electron_masses_by_direction_mₑ": {"along c": 0.2, "along a": 1.2, "along b": "over 50"}, "electron_density_of_states_mass_mₑ": 2.0, "effective_density_of_conduction_states_at_300_K_per_cm3": 6.9e+19, "conduction_bottom_at": "near k = (0.52, 0, 0)", "distance_to_the_next_conduction_band_eV": 0.67, "hole_mass_mₑ": 1.1, "hole_masses_by_direction_mₑ": {"along a": 0.51, "along c": 1.6, "along b": 6.1}, "hole_density_of_states_mass_mₑ": 1.5, "effective_density_of_valence_states_at_300_K_per_cm3": 4.8e+19, "valence_top_at": "Γ", "distance_to_the_next_valence_band_eV": 0.36}, "structure": {"cell": {"a": 7.665, "b": 12.932, "c": 5.012}, "sites": [["Rb", "4c", 0, 0.1819, 0.25], ["Zn", "8e", 0.3267, 0, 0], ["As", "4c", 0, 0.6352, 0.25], ["H", "8g", 0.1926, 0.9492, 0.25]], "relaxed_in": "r²SCAN", "starting_structure": "a calculated one from the Alexandria database"}, "ground_state": {"method": "r²SCAN", "program": "dft", "energy_above_hull_meV_per_atom": 27, "magnetic_order": "none"}, "notes_on_the_results": {"notes": ["Electrons, whose edge lies at a point near k = (0.52, 0, 0): 0.20 mₑ along c, 1.23 along a and 80 along b, with a harmonic mean of 0.51. Their density-of-states mass, with all bands and valleys, is 1.96 mₑ. At the edge's own wavevector, the next band lies 0.75 eV higher. Among the states within 0.1 eV of the edge, that vertical distance falls to about 0.67 eV.", "HSE06 puts the conduction bottom near k = (0, 1, 0.24), so the electrons' masses may differ from these.", "The remaining notes are on the crystal's structure and ground state.", "The crystal's relaxation began in space group P2_1/m with 12 atoms in the primitive cell, and ended within 0.03 Å of the higher symmetry of space group Cmcm."]}, "run_times": {"this_property": ["r²SCAN single point with band energies, 6 runs (12 atoms, 45 k-points): from 4 s (bands at 113 k-points) to 21 s (bands at 320 k-points) on 16 vCPUs, summing to 67 s.", "r²SCAN single point with band energies (12 atoms, 45 k-points, bands at 1 k-point): 7 s on 4 vCPUs (AMD EPYC).", "BoltzTraP2, band interpolation and Boltzmann transport (12 atoms, 3 bands, 660 irreducible k-points): 27 s on 4 vCPUs (AMD EPYC).", "Together these used 20 vCPU-minutes."]}}